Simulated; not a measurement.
{"formula": "LiNbO3", "space_group": "R3c", "property": "relaxed structure and ground state", "method": {"name": "HSEsol", "program": "dft", "in_general": "The crystal is relaxed with density functional theory in a plane-wave PAW code, using HSEsol, a hybrid of PBEsol with a quarter of exact exchange at short range, with spin. DFT starts from a learned potential's guess (PET-MAD or PET-OMat) where that lies near the starting structure, and from the starting structure too where the guess goes far. A few collinear magnetic orders are tried wherever a moment survives, and the relaxation keeps the starting symmetry unless such an order lowers it. All this is at 0 K, for perfectly ordered crystals, without zero-point energy, spin–orbit coupling, a Hubbard U or long-range dispersion forces. Here r²SCAN relaxes each crystal first and searches its magnetic orders. HSEsol then relaxes it again on a coarser k-mesh, and its energy is corrected to the usual mesh by the change that r²SCAN shows between the two. In HSE06, where we tested it, that leaves an error of about 2 meV per atom in an insulator, and up to 20 in a metal. Where both functionals give a crystal no moments and a gap of over 0.15 eV, and r²SCAN shows that the coarser mesh displaces its structure, that is corrected in the same way.", "caveats": ["HSEsol keeps HSE06's screening length, which HSE06's authors chose partly by its agreement with 13 solids' measured band gaps, and this crystal may have been among them."]}, "structure": {"cell": {"a": 5.095, "c": 13.721}, "sites": [["Li", "6a", 0, 0, 0], ["Nb", "6a", 0, 0, 0.2178], ["O", "18b", 0.0468, 0.344, 0.2817]], "relaxed_in": "HSEsol", "starting_structure": "a measured one from the Crystallography Open Database", "before_relaxation": {"space_group": "R3c", "cell": {"a": 5.151, "c": 13.865}, "sites": [["Li", "6a", 0, 0, 0], ["Nb", "6a", 0, 0, 0.2171], ["O", "18b", 0.0478, 0.3428, 0.2812]]}}, "values": {"volume_Å3_per_atom": 10.28, "density_g_per_cm3": 4.78, "formation_energy_eV_per_atom": -2.722, "band_gap_eV": 5.09, "least_direct_gap_eV": 5.13, "magnetic_order": "none"}, "measured": ["Measured at 300 K: a = 5.151 Å and c = 13.865 Å (Boysen and Altorfer, Acta Crystallographica B, 1994; COD 2101175). The relaxed volume is 3.2% smaller. In the measured cell, the relaxed fractional coordinates put every atom within 0.01 Å of its measured place."], "notes_on_the_results": {"notes": ["Relaxed LiNbO₃: space group R3c, 10 atoms in the primitive cell, 10.28 Å³ per atom, 4.78 g/cm³", "Neighbours: Li has 6 O (3 at 2.04 and 3 at 2.22 Å) [LiO₆ octahedron, angles 75 to 109°]. Nb has 6 O (3 at 1.87 and 3 at 2.10 Å) [NbO₆ octahedron, uneven bonds, angles 80 to 100°]. O has 2 Nb at 1.87 and 2.10 Å and 2 Li at 2.04 and 2.22 Å. The shortest Li–Nb distance is 2.99 Å, Li–Li 3.73 Å and Nb–Nb 3.73 Å.", "Formation energy: −2.722 eV per atom, from bcc Li (space group Im-3m), bcc Nb (space group Im-3m) and O₂ molecules.", "Magnetism: no moments.", "r²SCAN had relaxed the crystal to 10.58 Å³ per atom.", "Band gap (HSEsol): 5.09 eV, indirect, from a point near k = (0, 0, 0.5) to a point near k = (0, 0.13, 0.14). At their nearest, the two edges' k-points lie 0.25 Å⁻¹ apart. The least direct gap is 5.13 eV, at Γ. On this structure r²SCAN's gap is 4.10 eV, and its least direct gap is 4.14 eV. Here k is in the reciprocal axes of the conventional cell."]}, "run_times": {"this_calculation": ["r²SCAN single point, 4 runs (10 atoms): from 1 s (3×3×3 k-mesh) to 10 s (108 k-points, spin-polarised) on 4 vCPUs (AMD EPYC), summing to 21 s.", "r²SCAN relaxation (10 atoms, 108 k-points, 8 steps): 14 s on 4 vCPUs (AMD EPYC).", "HSEsol relaxation (10 atoms, 3×3×3 k-mesh, 7 steps): 28 s on 16 vCPUs (AMD EPYC).", "r²SCAN single point with band energies, 3 runs (10 atoms, 108 k-points): from 3 s (bands at 10 k-points) to 7 s (bands at 29 k-points) on 4 vCPUs (AMD EPYC), summing to 17 s.", "HSEsol single point with band energies (10 atoms, 4×4×4 k-mesh, bands at 5 k-points): 16 s on 16 vCPUs (AMD EPYC).", "Together these used 15 vCPU-minutes."]}}